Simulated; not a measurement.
{"formula": "Li3AsO4", "space_group": "Pmn2_1", "property": "elastic stiffness", "method": {"name": "r²SCAN, from the stresses under strains of about 1% with the atoms relaxed, at 0 K", "program": "dft", "known_error": "In our tests of r²SCAN on semiconductors and insulators without moments, the bulk modulus was typically 6% from the measured one (167 crystals), and the shear modulus 4%, mostly too high (57)."}, "notes": ["The constants are the independent ones, in Voigt's notation, with x along a and y in the plane of a and b.", "The first three moduli are a polycrystal's, as Hill's means of Reuss's and Voigt's bounds, and they give the sound speeds and the Debye temperature. The hydrostatic bulk modulus is a single crystal's, in the limit of zero pressure. The minimum conductivity is Cahill's estimate of what vibrations alone would carry in the same solid fully disordered, at high temperature, and isn't the crystal's.", "An elastically stable crystal can still have unstable vibrations.", "The remaining notes are on the crystal's structure and ground state.", "The gap in r²SCAN is typically 20 to 30% too narrow, by our tests."], "structure": {"cell": {"a": 6.25, "b": 5.366, "c": 4.943}, "sites": [["Li", "2a", 0, 0.1655, 0], ["Li", "4b", 0.2478, 0.331, 0.4999], ["As", "2a", 0, 0.8296, 0.4924], ["O", "2a", 0, 0.1285, 0.602], ["O", "2a", 0, 0.8245, 0.1498], ["O", "4b", 0.2219, 0.6804, 0.6047]], "relaxed_in": "r²SCAN", "starting_structure": "a calculated one from the Materials Project"}, "values": {"bulk_modulus_GPa": 71.2, "shear_modulus_GPa": 40.9, "young_modulus_GPa": 103, "poisson_ratio": 0.26, "elastically_stable": true, "elastic_constants_GPa": {"C11": 127, "C12": 52.1, "C13": 39.9, "C22": 127, "C23": 37.1, "C33": 129, "C44": 36.7, "C55": 43.5, "C66": 40.5}, "density_g_per_cm3": 3.2, "hydrostatic_bulk_modulus_GPa": 71.2, "bulk_modulus_bounds_GPa": [71.2, 71.3], "shear_modulus_bounds_GPa": [40.7, 41.1], "universal_anisotropy_index": 0.05, "bulk_over_shear_modulus": 1.74, "young_moduli_along_x_y_z_GPa": [100, 102, 112], "linear_compressibilities_along_x_y_z_per_TPa": [4.41, 4.56, 5.08], "longitudinal_sound_speed_km_per_s": 6.27, "transverse_sound_speed_km_per_s": 3.58, "mean_sound_speed_km_per_s": 3.97, "debye_temperature_K": 543, "minimum_lattice_thermal_conductivity_W_per_m_K": 1.6}, "measured": ["Measured: density 3.07 g/cm³ (orthorhombic, 288 K)."], "ground_state": {"method": "r²SCAN", "program": "dft", "energy_above_hull_meV_per_atom": 0, "magnetic_order": "none"}, "run_times": {"this_property": ["r²SCAN relaxation in a fixed cell for the elastic constants, 7 runs (16 atoms, 120 k-points): from 9 s (1 step) to 23 s (5 steps) on 16 vCPUs (AMD EPYC), summing to 1.8 min."]}}